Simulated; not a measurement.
{"material": "amorphous SiO₂/largely crystalline HfO₂ with an oxide layer of 50% Sr and 50% Ti", "family": "dipole layers between amorphous silica and largely crystalline hafnia", "design": {"dopant": "Sr", "codopant": "Ti", "share": 50}, "added_cations_1e14_per_cm2": {"Sr": 3.63, "Ti": 3.63}, "method": "Learned potentials made this structure. NEP89 quenched the two films, and PET-MAD relaxed them, and then, with every mass set to 25 u, melted the middle of the stack at 5000 K, held it at 3200 K for 4.5 ps, cooled it to 1400 K in 9 ps and then to 100 K, and relaxed it. r²SCAN at 500 eV (PAW, Γ point, dipole correction) then relaxed it for up to 12 steps, towards 0.12 eV/Å. Atoms tagged 0 stayed where the potentials put them, and those tagged 2 moved as one body. The undoped stacks' and crystalline oxides' values were calculated beforehand in the DFT code, with the same PAW files. A threshold shift is the vacuum step of a blank, which is the same stack with a layer of HfO₂, less this stack's.", "check_against_measurements": "This method missed its check: for six elements, differences between mean shifts were 0.32 V off, where 0.25 was allowed and predicting no change gives 0.44. That supports a large change's direction, and not its size. The other quantities are unchecked. Measured with Sr alone, in other stacks: the most negative of five caps of unknown dose (Kirsch et al., Applied Physics Letters, 2008), whose shifts were 0.25 to 0.6 V in size (Sivasubramani et al., VLSI Symposium 2007). Measured with Ti alone, in other stacks: about +0.25 V for 1 nm of its oxide (Maeng et al., Applied Physics Letters 96, 082905, 2010).", "limits": "There is no silicon channel, gate metal or fixed charge, and the layer was put at the interface by hand. The potentials have no explicit long-range electrostatics. PET-MAD's energies favour large dipoles more than r²SCAN's do, so it probably exaggerates differences between layers. The slab's free faces can set its gap. The melt's height is fixed by an assumed volume for each oxide, which the added thickness mostly repeats.", "note": "This is one small glass. Its step scatters from glass to glass by 0.6 to 1.2 V, depending on the layer, so only the mean of many is a prediction. A state's shares are as the DFT code divides it among the atoms, and another division would give other shares.", "zero_of_the_shifts": "The blank only adds HfO₂ to HfO₂, which should shift nothing, yet its vacuum step lies 0.26 ± 0.05 V from that of the stack with no layer, for an unknown cause. So the zero of these shifts is unsure by about that much, and those from the blank were mostly more negative than the measured ones.", "threshold_shift_of_all_cells_V": {"mean": -0.597, "standard_error": 0.075, "cells": 128, "mean_from_the_stack_with_no_layer": -0.332}, "r2SCAN": {"vacuum_step_hafnia_less_silica_eV": -2.171, "slab_gap_eV": 2.186, "highest_filled_state_shares": {"O": 0.94, "Si": 0.04, "Hf": 0.0, "Ti": 0.0, "Sr": 0.02}, "lowest_empty_state_shares": {"O": 0.19, "Si": 0.0, "Hf": 0.05, "Ti": 0.76, "Sr": 0.0}, "threshold_shift_V": 0.82, "largest_force_left_eV_per_angstrom": 0.248, "dopants": {"Sr": {"effective_coordination_number": 4.46, "oxygen_bond_angstrom": 2.493, "share_of_its_oxygens_on_Si": 0.67, "share_of_its_oxygens_on_Hf": 0.27}, "Ti": {"effective_coordination_number": 4.37, "oxygen_bond_angstrom": 1.885, "share_of_its_oxygens_on_Si": 0.05, "share_of_its_oxygens_on_Hf": 0.85}}, "Si_O_Si_bridges": 44, "oxygens_on_one_Si": 8, "O_O_bonds": 0}, "structure_from_the_learned_potentials": {"cell_angstrom": [10.5, 10.5, 29.0], "elements": "O O O O Si O O Si O Si O Si O O O O O Si Si O O Si Si Si O Si O O O Si O O O Si Si O O O Si O Si O O Si O Si O O Si O O O O O Si O O O O O O Si O Si Si O O O Si O O Si O O Hf O O O O O Hf O Hf Hf O O O Hf Hf O Hf Hf O O Hf Hf O O O O O O O O O Hf O O Hf Hf O O O O O O O Hf O O O Hf Hf Hf O Hf Hf O O O Hf O O O Hf O O O Hf O Hf O Hf O O Ti Sr O O O O O Sr O O Ti O Ti O Sr Sr O Ti O", "tags": "11101010110011101010101001111111010100000111000000000001100111001111000111221212221211212222211111112212122121221211212111211122221221122111212211111111111111111111", "positions_angstrom": [[2.47, 4.75, 14.96], [7.771, 8.18, 9.768], [9.272, 9.036, 11.76], [5.884, 2.443, 5.521], [0.773, 1.628, 11.608], [0.564, 1.267, 5.436], [7.27, 2.066, 12.245], [8.22, 1.629, 8.321], [8.944, 5.975, 9.243], [4.017, 5.2, 10.386], [4.979, 0.571, 7.286], [3.121, 4.092, 7.703], [2.308, 0.78, 17.955], [0.561, 9.184, 9.798], [0.175, 5.322, 11.301], [8.508, 2.124, 5.281], [1.177, 7.763, 11.973], [9.2, 8.319, 5.898], [1.593, 8.234, 9.001], [8.0, 7.351, 5.292], [5.595, 1.075, 9.82], [5.835, 0.018, 8.539], [7.947, 8.086, 11.417], [1.862, 1.843, 8.798], [3.276, 1.653, 5.652], [4.456, 7.793, 9.074], [8.472, 1.819, 9.848], [3.194, 4.952, 9.036], [2.868, 5.717, 11.498], [1.398, 6.34, 11.087], [9.751, 2.033, 12.099], [1.306, 6.732, 9.529], [7.012, 6.582, 7.569], [9.122, 5.49, 10.787], [3.934, 6.487, 6.19], [3.097, 8.558, 9.534], [9.583, 1.3, 7.518], [5.411, 6.386, 5.496], [4.66, 1.943, 6.47], [0.157, 7.94, 5.249], [6.974, 6.236, 5.968], [0.941, 0.011, 12.018], [3.236, 1.948, 9.587], [8.416, 2.507, 11.278], [1.915, 0.639, 7.706], [9.534, 1.0, 5.914], [1.792, 3.168, 7.835], [2.84, 7.321, 5.331], [8.152, 7.243, 8.529], [7.395, 0.229, 8.133], [2.162, 9.77, 5.445], [4.149, 7.168, 7.632], [7.429, 4.682, 5.649], [3.195, 5.057, 6.416], [1.643, 8.293, 5.828], [4.234, 1.556, 11.995], [4.892, 6.57, 10.083], [9.048, 9.944, 5.647], [7.467, 2.858, 7.563], [8.444, 6.575, 11.755], [4.788, 3.801, 10.698], [5.682, 2.324, 15.792], [4.41, 3.12, 7.56], [1.981, 0.748, 6.061], [4.494, 2.126, 10.56], [0.747, 1.71, 9.953], [5.511, 9.0, 8.914], [1.723, 2.583, 12.378], [7.337, 3.072, 5.955], [9.196, 7.953, 7.501], [1.437, 8.235, 7.425], [0.338, 9.148, 11.413], [5.252, 3.913, 15.63], [0.573, 8.645, 19.842], [2.225, 0.508, 23.323], [0.473, 6.907, 23.748], [3.834, 3.385, 20.106], [2.229, 9.755, 21.739], [5.687, 3.006, 18.464], [5.726, 9.762, 21.736], [9.224, 0.509, 23.321], [5.726, 7.235, 21.936], [9.29, 10.121, 19.562], [5.725, 0.512, 23.32], [0.595, 5.986, 19.849], [4.555, 6.836, 15.916], [5.725, 1.985, 21.93], [7.593, 2.261, 18.427], [7.477, 8.349, 22.219], [7.476, 4.466, 23.693], [5.725, 5.761, 23.324], [0.477, 3.094, 22.221], [3.977, 4.466, 23.696], [0.581, 0.643, 19.661], [9.038, 5.222, 16.439], [0.578, 1.984, 17.79], [5.816, 1.615, 14.398], [3.981, 8.547, 20.073], [2.226, 6.104, 17.793], [5.399, 5.526, 17.822], [0.476, 4.464, 23.693], [9.226, 7.23, 21.927], [0.392, 3.445, 19.903], [7.479, 6.909, 23.746], [8.685, 3.951, 18.006], [7.476, 3.099, 22.219], [2.226, 7.227, 21.933], [7.369, 5.981, 19.632], [3.974, 8.347, 22.223], [9.321, 4.901, 19.716], [7.476, 9.717, 23.694], [0.474, 9.714, 23.69], [7.524, 8.598, 20.13], [2.226, 1.978, 21.932], [9.374, 6.361, 18.21], [9.272, 1.165, 18.097], [3.974, 6.907, 23.751], [5.711, 4.666, 19.653], [9.227, 1.98, 21.932], [0.072, 3.622, 16.402], [4.206, 0.553, 19.577], [2.162, 4.801, 19.636], [3.975, 3.098, 22.221], [4.087, 7.177, 18.134], [7.533, 3.438, 20.165], [2.286, 9.94, 19.598], [2.225, 5.758, 23.325], [5.725, 4.513, 21.738], [3.975, 1.658, 23.747], [3.977, 9.716, 23.696], [3.849, 2.147, 18.402], [7.474, 1.659, 23.745], [9.223, 9.758, 21.736], [0.318, 6.172, 16.064], [5.753, 9.69, 19.689], [9.226, 4.507, 21.735], [0.476, 1.656, 23.751], [0.624, 8.72, 16.353], [0.551, 7.561, 17.971], [7.433, 6.644, 16.721], [9.225, 5.76, 23.319], [9.072, 8.751, 18.124], [0.476, 8.344, 22.218], [2.228, 4.506, 21.74], [0.8, 1.069, 16.032], [1.573, 4.782, 16.392], [8.398, 2.432, 14.33], [5.86, 8.304, 18.191], [6.666, 8.499, 12.198], [7.281, 0.549, 19.5], [2.851, 9.708, 14.949], [3.956, 5.913, 19.75], [5.954, 0.137, 12.57], [7.716, 4.712, 15.127], [7.137, 2.091, 16.496], [5.892, 5.597, 16.043], [8.406, 4.093, 11.024], [7.686, 7.452, 18.432], [2.252, 3.479, 17.923], [3.23, 2.303, 14.018], [2.579, 7.346, 14.358], [4.405, 1.67, 16.564], [1.856, 10.05, 16.311], [2.563, 8.701, 17.946]]}, "structure_after_r2SCAN": {"cell_angstrom": [10.5, 10.5, 29.0], "elements": "O O O O Si O O Si O Si O Si O O O O O Si Si O O Si Si Si O Si O O O Si O O O Si Si O O O Si O Si O O Si O Si O O Si O O O O O Si O O O O O O Si O Si Si O O O Si O O Si O O Hf O O O O O Hf O Hf Hf O O O Hf Hf O Hf Hf O O Hf Hf O O O O O O O O O Hf O O Hf Hf O O O O O O O Hf O O O Hf Hf Hf O Hf Hf O O O Hf O O O Hf O O O Hf O Hf O Hf O O Ti Sr O O O O O Sr O O Ti O Ti O Sr Sr O Ti O", "tags": "11101010110011101010101001111111010100000111000000000001100111001111000111221212221211212222211111112212122121221211212111211122221221122111212211111111111111111111", "positions_angstrom": [[2.797, 5.367, 15.013], [7.773, 8.23, 9.741], [9.322, 9.053, 11.73], [5.884, 2.443, 5.521], [0.814, 1.703, 11.619], [0.564, 1.267, 5.436], [7.305, 1.985, 12.27], [8.22, 1.629, 8.321], [8.862, 5.964, 9.331], [3.962, 5.215, 10.385], [4.979, 0.571, 7.286], [3.121, 4.092, 7.703], [2.71, 1.438, 18.15], [0.594, 9.249, 9.78], [0.056, 5.494, 11.449], [8.508, 2.124, 5.281], [1.224, 7.866, 11.985], [9.2, 8.319, 5.898], [1.585, 8.244, 9.001], [8.0, 7.351, 5.292], [5.61, 1.111, 9.776], [5.835, 0.018, 8.539], [7.905, 8.257, 11.395], [1.862, 1.843, 8.798], [3.276, 1.653, 5.652], [4.448, 7.798, 9.071], [8.493, 1.978, 9.82], [3.18, 4.965, 9.025], [2.784, 5.678, 11.487], [1.339, 6.409, 11.143], [9.804, 2.132, 12.102], [1.243, 6.762, 9.574], [7.012, 6.582, 7.569], [8.995, 5.57, 10.907], [3.934, 6.487, 6.19], [3.088, 8.542, 9.547], [9.583, 1.3, 7.518], [5.411, 6.386, 5.496], [4.66, 1.943, 6.47], [0.157, 7.94, 5.249], [6.974, 6.236, 5.968], [0.969, 0.08, 12.03], [3.227, 1.933, 9.627], [8.426, 2.5, 11.307], [1.915, 0.639, 7.706], [9.534, 1.0, 5.914], [1.792, 3.168, 7.835], [2.84, 7.321, 5.331], [8.152, 7.243, 8.529], [7.395, 0.229, 8.133], [2.162, 9.77, 5.445], [4.149, 7.168, 7.632], [7.429, 4.682, 5.649], [3.195, 5.057, 6.416], [1.643, 8.293, 5.828], [4.342, 1.538, 12.04], [4.856, 6.576, 10.109], [9.048, 9.944, 5.647], [7.467, 2.858, 7.563], [8.232, 6.688, 11.786], [4.703, 3.813, 10.792], [5.889, 3.053, 15.901], [4.41, 3.12, 7.56], [1.981, 0.748, 6.061], [4.517, 2.065, 10.57], [0.746, 1.735, 9.956], [5.5, 9.0, 8.902], [1.815, 2.665, 12.32], [7.337, 3.072, 5.955], [9.196, 7.953, 7.501], [1.437, 8.235, 7.425], [0.373, 9.229, 11.389], [5.517, 4.656, 15.941], [1.002, 9.304, 20.097], [2.623, 1.204, 23.486], [0.87, 7.603, 23.911], [4.24, 4.068, 20.272], [2.626, 10.451, 21.902], [6.049, 3.721, 18.585], [6.124, 10.458, 21.899], [9.622, 1.205, 23.484], [6.123, 7.931, 22.1], [9.603, 10.839, 19.731], [6.123, 1.208, 23.483], [0.977, 6.66, 19.997], [4.911, 7.542, 16.167], [6.123, 2.681, 22.093], [7.928, 2.936, 18.436], [7.874, 9.045, 22.382], [7.874, 5.162, 23.856], [6.123, 6.457, 23.487], [0.874, 3.79, 22.384], [4.374, 5.162, 23.859], [0.934, 1.281, 19.804], [9.396, 5.886, 16.515], [0.967, 2.6, 17.941], [5.882, 2.591, 14.386], [4.384, 9.241, 20.268], [2.541, 6.758, 17.894], [5.898, 6.273, 18.03], [0.873, 5.16, 23.856], [9.624, 7.926, 22.09], [0.767, 4.112, 20.068], [7.876, 7.605, 23.909], [8.944, 4.649, 18.1], [7.874, 3.795, 22.382], [2.623, 7.923, 22.096], [7.814, 6.676, 19.813], [4.372, 9.043, 22.386], [9.696, 5.519, 19.833], [7.873, 10.412, 23.857], [0.872, 10.41, 23.853], [7.916, 9.308, 20.296], [2.623, 2.673, 22.095], [9.812, 6.972, 18.288], [9.624, 1.856, 18.249], [4.371, 7.603, 23.914], [6.101, 5.326, 19.806], [9.624, 2.676, 22.095], [0.448, 4.263, 16.663], [4.599, 1.245, 19.768], [2.555, 5.465, 19.768], [4.372, 3.794, 22.384], [4.48, 7.85, 18.234], [7.93, 4.088, 20.293], [2.701, 10.637, 19.789], [2.623, 6.454, 23.488], [6.122, 5.209, 21.901], [4.372, 2.353, 23.91], [4.374, 10.412, 23.86], [4.226, 2.812, 18.555], [7.872, 2.355, 23.908], [9.621, 10.454, 21.899], [0.643, 6.694, 15.91], [6.13, 10.372, 19.852], [9.624, 5.203, 21.898], [0.873, 2.352, 23.914], [1.085, 9.213, 16.558], [0.938, 8.222, 18.34], [7.851, 7.365, 16.855], [9.623, 6.456, 23.482], [9.508, 9.388, 18.357], [0.874, 9.04, 22.382], [2.625, 5.202, 21.903], [1.138, 1.58, 16.268], [1.926, 5.421, 16.477], [8.302, 3.261, 14.112], [6.256, 8.984, 18.361], [6.712, 8.878, 12.181], [7.625, 1.247, 19.593], [3.211, 10.199, 15.14], [4.318, 6.576, 19.852], [5.9, 0.315, 13.194], [7.979, 5.451, 15.25], [7.404, 2.745, 16.484], [6.267, 6.317, 16.216], [8.352, 4.146, 11.296], [8.076, 8.101, 18.59], [2.652, 4.126, 18.091], [3.606, 3.426, 13.468], [2.227, 8.053, 14.518], [4.794, 2.236, 16.753], [2.263, 10.623, 16.518], [2.954, 9.375, 18.173]]}, "run_times": ["melt and quench of 2 cells with the learned potential PET-MAD, 64 runs (164 atoms): 2,207 to 5,026 s each on 4 vCPUs (AMD EPYC, Intel Xeon).", "r²SCAN relaxation, 128 runs (164 atoms): 118 to 1,129 s each on 16 vCPUs (AMD EPYC, Intel Xeon).", "HSE06 single point, 4 runs (164 atoms): 443 to 894 s each on 16 vCPUs (AMD EPYC, Intel Xeon)."]}